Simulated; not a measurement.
{"material": "amorphous Ge₁₂As₅Se₈₃", "family": "selector and phase-change alloys", "design": {"base": "Se", "second": "Ge", "second_percent": 12, "third": "As", "third_percent": 5, "fourth": null, "fourth_percent": 0}, "nominal_atomic_percent": {"As": 5.0, "Ge": 12.0, "Se": 83.0}, "method": "One cell of this glass, which learned potentials quenched from the melt and DFT then relaxed. One cell's values scatter about the glass's. The melts were cooled under a load, which was chosen to bring six trial glasses near their measured densities. So fast a quench leaves more disorder than a real glass has, and the composition may really crystallise or unmix. VASP then calculated the cells in r²SCAN+rVV10 at one k-point, without spin. A cell counts as relaxed if no force is over 0.15 eV/Å. A learned potential proposes how the ions follow a strain or a field, and directions in which it slides are pinned. That can leave one cell's modulus a fifth too high. The moduli are Voigt's averages, an upper bound. Neighbours are counted within 0.4 Å of the sum of their covalent radii but not across four-membered rings, and their means are over the atoms. The mean bond length averages each kind of bond's median. The formation energy is from the elements' crystals and molecules, whose runs had their own cutoff and k-meshes, with no correction. The electrons' responses are plain r²SCAN's. The spectrum is of independent electrons on a finer mesh, with the empty bands raised by HSE06's shift. Tauc's line is fitted where α is 100,000 to 400,000 per cm. The index is at 1550 nm, from that spectrum alone. The index leaves out the defects' absorption, below the Tauc gap or under 0.25 eV in r²SCAN. A nearly gapless cell's index can be a fifth from the others'.", "check_against_measurements": {"summary": "Against measurements on chalcogenide films and glasses, this method's mean error, and its root-mean-square error in a change, were: density 3% low and 4% (32 cases, and 1 with no value); Young's modulus 14% low and 20% (32 cases); index 7% high and 11% (18 cases); dielectric constant κ 4% high and 24% (8 cases, and 2 with no value); Tauc gap 22% low and 29% (27 cases). Over amorphous materials of all sorts, they were 1% high and 2% for 50 bond lengths, and 1% high and 13% for 53 coordination numbers. Between like materials the Tauc gap did no better than predicting no change. There were too few cases to judge dielectric constant κ. No formation energy or thermal conductivity was compared.", "properties": {"density": {"bar": "met", "least_change_taken_as_resolved": "10%"}, "Young's modulus": {"bar": "missed, with an error in a change of 20%, against a bar of 13% and 44% for predicting no change", "least_change_taken_as_resolved": "22%"}, "refractive index": {"bar": "missed, with an error in a change of 11%, against a bar of 3.5% and 22% for predicting no change", "least_change_taken_as_resolved": "13%"}, "mean bond length": {"bar": "missed, with an error in a change of 2.7% among films, against a bar of 2% and 22% for predicting no change", "least_change_taken_as_resolved": "4%"}, "mean coordination number": {"bar": "missed, with an error in a change of 13% (15% among films), against a bar of 10% and 69% for predicting no change", "least_change_taken_as_resolved": "17%"}}, "failed": {"Tauc gap, between like materials": "an error in a change of 29%, against a bar of 9% and 24% for predicting no change"}}, "atoms_in_the_cell": {"As": 4, "Ge": 12, "Se": 81}, "density_g_per_cm3": 4.27, "youngs_modulus_gpa": 15.336, "mean_coordination": 2.289, "mean_bond_length_angstrom": 2.378, "formation_energy_ev_per_atom": -0.038, "static_dielectric_constant": 8.688, "refractive_index": 2.637, "tauc_gap_ev": 1.605, "bulk_modulus_gpa": 12.07, "shear_modulus_gpa": 5.952, "electronic_dielectric_constant": 6.901, "hse06_gap_between_levels_at_gamma_ev": 1.165, "failures": [], "structure_from_the_learned_potential": {"cubic_cell_side_angstrom": 14.326, "positions_angstrom": {"As": [[11.52, 10.731, 2.001], [6.311, 4.693, 4.263], [0.823, 7.874, 4.09], [4.497, 8.281, 1.944]], "Ge": [[0.572, 6.369, 0.611], [8.738, 5.116, 10.735], [0.393, 14.011, 3.074], [8.492, 2.207, 8.809], [3.191, 1.231, 4.87], [11.203, 6.248, 7.284], [8.227, 13.769, 6.796], [5.261, 12.336, 5.056], [13.948, 11.72, 8.592], [12.821, 11.82, 5.239], [3.554, 7.101, 5.41], [11.768, 8.278, 14.012]], "Se": [[12.132, 4.083, 6.986], [8.61, 5.478, 3.954], [9.046, 2.55, 12.775], [6.639, 3.997, 11.006], [13.206, 10.209, 6.915], [12.679, 0.097, 1.835], [0.496, 0.414, 11.475], [2.21, 13.972, 1.523], [10.75, 11.201, 4.219], [4.346, 12.688, 10.92], [14.051, 4.38, 1.671], [2.908, 6.257, 7.527], [2.616, 5.879, 13.782], [4.688, 11.777, 2.811], [8.141, 0.231, 10.088], [12.746, 5.867, 4.019], [7.205, 9.058, 11.692], [9.213, 11.52, 13.355], [2.737, 9.245, 4.867], [9.673, 3.963, 2.486], [11.316, 2.873, 3.802], [6.234, 6.821, 1.089], [12.897, 10.355, 13.65], [5.898, 6.957, 5.003], [13.221, 6.58, 13.256], [11.924, 7.171, 9.371], [4.113, 9.666, 14.302], [2.153, 5.849, 3.966], [4.31, 1.605, 2.914], [13.998, 4.79, 5.714], [9.983, 12.251, 7.449], [2.463, 8.596, 13.072], [2.252, 11.658, 11.199], [0.629, 4.957, 10.137], [12.324, 11.516, 10.319], [2.366, 3.412, 13.918], [10.971, 0.592, 3.403], [0.426, 11.777, 3.904], [10.225, 3.57, 9.664], [7.436, 1.226, 1.3], [8.642, 10.571, 8.405], [9.563, 5.705, 12.858], [5.319, 10.532, 6.656], [1.757, 10.807, 9.049], [6.479, 3.471, 8.73], [0.79, 1.406, 4.641], [13.526, 9.83, 11.468], [3.668, 3.125, 6.245], [1.286, 12.358, 0.042], [12.782, 1.433, 11.077], [4.248, 0.652, 11.442], [7.462, 3.205, 0.052], [7.48, 9.635, 6.615], [6.125, 9.91, 2.676], [8.819, 6.173, 7.263], [7.1, 10.329, 13.627], [9.591, 12.03, 1.255], [5.309, 9.612, 10.372], [10.892, 8.384, 1.891], [0.708, 3.103, 8.629], [7.388, 13.3, 4.637], [1.793, 3.155, 1.822], [12.42, 13.976, 6.209], [14.244, 6.885, 9.013], [3.589, 13.572, 6.169], [0.765, 8.462, 1.743], [14.201, 13.918, 7.758], [4.861, 6.44, 8.77], [6.571, 13.814, 8.51], [5.395, 4.834, 2.018], [11.719, 7.555, 5.363], [9.121, 1.637, 6.608], [10.954, 2.028, 14.115], [8.523, 7.084, 9.396], [12.595, 3.029, 12.801], [13.886, 13.434, 13.271], [4.046, 7.673, 10.671], [2.959, 2.493, 8.386], [6.608, 14.003, 14.1], [10.009, 8.04, 12.434], [4.435, 0.54, 13.784]]}}, "structure_relaxed_by_dft": {"cubic_cell_side_angstrom": 14.331, "positions_angstrom": {"As": [[11.634, 10.648, 1.982], [6.476, 4.567, 4.339], [1.081, 7.817, 3.944], [4.755, 8.272, 2.037]], "Ge": [[0.474, 6.071, 0.453], [8.747, 5.228, 10.742], [0.442, 14.012, 3.021], [8.394, 2.315, 8.799], [3.172, 1.202, 4.903], [11.291, 6.231, 7.379], [8.169, 13.862, 6.799], [5.284, 12.365, 5.025], [13.644, 11.974, 8.692], [12.738, 11.977, 5.195], [3.723, 6.987, 5.498], [11.821, 8.203, 13.997]], "Se": [[12.158, 4.03, 7.068], [8.74, 5.416, 3.913], [9.066, 2.612, 12.82], [6.617, 4.172, 11.046], [13.043, 10.461, 6.965], [12.818, 0.141, 1.657], [0.445, 0.354, 11.27], [2.29, 13.92, 1.502], [10.736, 11.164, 4.147], [4.287, 12.606, 10.805], [13.986, 4.236, 1.689], [2.763, 6.257, 7.558], [2.617, 5.568, 13.83], [4.748, 11.732, 2.778], [8.041, 0.34, 10.081], [12.866, 5.867, 4.158], [6.97, 9.0, 11.756], [9.378, 11.628, 13.181], [2.876, 9.146, 4.852], [9.805, 3.856, 2.519], [11.39, 2.694, 3.882], [6.398, 6.722, 1.196], [12.99, 10.265, 13.657], [6.07, 6.802, 5.239], [13.155, 6.444, 13.112], [11.899, 7.134, 9.507], [4.132, 9.713, 0.139], [2.308, 5.785, 3.979], [4.3, 1.642, 2.966], [14.05, 4.666, 5.798], [9.956, 12.357, 7.387], [2.251, 8.702, 13.655], [2.214, 11.537, 11.112], [0.506, 4.806, 10.197], [12.097, 11.463, 10.424], [2.356, 3.221, 14.021], [11.051, 0.474, 3.206], [0.356, 11.783, 3.889], [10.172, 3.6, 9.701], [7.479, 1.254, 1.363], [8.664, 10.591, 8.288], [9.456, 5.793, 12.929], [5.396, 10.5, 6.545], [1.481, 11.044, 8.925], [6.378, 3.585, 8.78], [0.771, 1.328, 4.703], [13.443, 9.791, 11.406], [3.712, 3.062, 6.306], [1.32, 12.342, 0.005], [12.685, 1.353, 10.998], [4.203, 0.531, 11.518], [7.55, 3.288, 0.135], [7.599, 9.701, 6.42], [6.337, 9.981, 2.64], [8.909, 6.155, 7.263], [7.111, 10.872, 13.172], [9.635, 11.813, 1.178], [5.652, 9.721, 9.923], [11.203, 8.241, 1.966], [0.71, 3.012, 8.629], [7.369, 13.391, 4.615], [1.814, 3.052, 1.951], [12.203, 14.163, 6.035], [14.224, 6.83, 9.177], [3.556, 13.515, 6.149], [0.825, 8.338, 1.414], [13.535, 14.24, 8.03], [4.301, 6.418, 9.284], [6.495, 13.882, 8.487], [5.436, 4.79, 2.131], [12.083, 7.601, 5.605], [9.011, 1.757, 6.587], [11.033, 2.159, 14.13], [8.574, 7.168, 9.361], [12.589, 3.044, 12.639], [13.964, 13.462, 13.201], [3.712, 8.473, 10.301], [2.98, 2.455, 8.456], [6.866, 14.085, 14.039], [9.86, 8.153, 12.656], [4.556, 0.28, 13.807]]}}, "run_times": ["melt and quench on a learned NEP in LAMMPS, and an anneal on PET-MAD-S 1.6, 6 runs (97 to 102 atoms): 839 to 1,099 s each on 4 vCPUs (AMD EPYC).", "r²SCAN+rVV10 relaxation in VASP, 6 runs (97 to 102 atoms): 472 to 1,533 s each on 16 vCPUs (AMD EPYC, Intel Xeon).", "r²SCAN response to a field in VASP, 4 runs (97 to 102 atoms): 1,685 to 1,983 s each on 16 vCPUs (AMD EPYC).", "r²SCAN+rVV10 force constants in VASP, 4 runs (97 to 102 atoms): 505 to 876 s each on 16 vCPUs (AMD EPYC, Intel Xeon).", "r²SCAN+rVV10 elastic constants in VASP, 6 runs (97 to 102 atoms): 656 to 1,547 s each on 16 vCPUs (AMD EPYC, Intel Xeon).", "HSE06 levels in VASP, 4 runs (97 to 102 atoms): 211 to 247 s each on 16 vCPUs (AMD EPYC, Intel Xeon).", "r²SCAN optical spectrum in VASP, 4 runs (97 to 102 atoms): 458 to 760 s each on 16 vCPUs (AMD EPYC)."]}